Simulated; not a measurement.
{"title": "A matched pair for the selective deposition of HfO₂: Hf(NMe₂)₄, with SiMe₂(NMe₂)₂ as the inhibitor, on Mo(110) and on HfO₂", "precursor": "Hf(NMe₂)₄ [tetrakis(dimethylamido)hafnium]", "inhibitor": "SiMe₂(NMe₂)₂ [bis(dimethylamino)dimethylsilane]", "co-reactant": "H₂O [water]", "series": ["Selective deposition: Hf(NMe₂)₄ [tetrakis(dimethylamido)hafnium], after SiMe₂(NMe₂)₂ [bis(dimethylamino)dimethylsilane], on two surfaces. The first is each member in turn, and the second is amorphous HfO₂ with 6.7 OH per nm²", "Selective deposition: Hf(NMe₂)₄ [tetrakis(dimethylamido)hafnium], after each inhibitor, on two surfaces. The first is bare Mo(110), and the second is amorphous HfO₂ with 6.7 OH per nm²"], "method": "Plane-wave PAW DFT, on periodic slabs. Learned potentials quenched any glass and proposed the poses and paths, and r²SCAN+rVV10 refined the lowest, so it gives the structures, bond lengths and charges. The other functionals' energies are single points on those structures, with hybrids only where the slab has a gap. A lower pose or path may exist, and only a few sorts of first reaction were searched. On a layer those were up to three sorts at what is left of the surface, and one attack on the inhibitor.", "known_errors": "Such calculations failed our test of whether they predict a measured selectivity. A kinetic rule, which we fixed beforehand, turned their energies into a call of growth on one surface, on the other, or with no selectivity. It was right for 22 of 50 published cases (44%), where always saying “no selectivity” is right for 25. Of the 25 selective cases it got 6 and had 3 backwards, and it called 9 of the other 25 selective. Where all the functionals agreed it was right for 19 of 38. On 24 further cases it got 11, as does that same guess. This tests the slabs, the energies and that rule together, and says nothing of any one energy's accuracy. The simpler comparisons of rates that are given here weren't tested themselves, and neither they nor the methods' agreement should be read as a forecast of whether or where a film grows. Each surface is one small, ideal patch, which is taken to stay as it is. A rate is that of the most reactive site that was found, however scarce, so a face with few such sites can seem as reactive as one with many. Steps, grain boundaries, dirt, later reactions, the precursor's decomposition in the gas and the growth of nuclei are left out, so a ratio of first steps' rates isn't a film's selectivity. This method's transition states missed our check against measurements: r²SCAN+rVV10 put 18 of 19, mostly of small molecules on silicon and metals, lower against the gas than experiments do, and was off by 0.38 eV on average (76% of their mean size, or 3.7 decades in a rate at 250 °C), and rev-vdW-DF2 by 0.30 eV (59%). A second check judged r²SCAN+rVV10's mean errors by pass marks that we fixed beforehand. Its measurements are mostly of small molecules, and its desorptions mostly of weakly bound ones, near 200 K. The 55 free-energy barriers to desorption from metals were 22% off, mostly too high, which passes, but is no better than guessing one value for all (rev-vdW-DF2 was 30% off, mostly too low, and misses). Without Au and Ag r²SCAN+rVV10's error is 32%, which would miss. The 31 on bare oxides and graphite were 18% off, which passes (rev-vdW-DF2 was 29% off, and misses). The 20 prefactors of desorption were 1.5 decades off, mostly too high, which only just passes, but is no better than guessing one value for all. The 16 free-energy barriers to a first reaction on metals were 26% off, mostly too low, which misses (rev-vdW-DF2 was 26% off, mostly too low, and misses). The 14 free-energy barriers to a layer's decomposition on metals were 51% off, mostly too high, which misses, and is no better than guessing one value for all (rev-vdW-DF2 was 50% off, and misses). The worst was four times too high, in a perfect layer that left its fragments no free site, and 3 more layers gave no value. The 10 chances that a precursor reacts at a collision were 4.2 decades off, too high in 8, which misses, and is no better than guessing one value for all (rev-vdW-DF2 was 4.0 decades off, too high in 8, and misses). About half of those references are our estimates from the dose that saturates a face, whereas the calculation is for its best site. The 12 chances that H₂ or CH₄ reacts at a collision with a metal were 1.6 decades off, too high in 12, which passes (rev-vdW-DF2 was 1.0 decades off, too high in 10, and passes). The 43 full layers' densities were 27% off, which misses. On metals the outcome was right for 42 of 43 molecules that react on heating, and 18 of 27 that leave whole, which misses. Another 5 of its slowest cases hadn't ended. No rate was checked for a precursor of Mo, Ru or Hf, on a native oxide, or for any precursor on a layer.", "definitions": "Energies are electronic ones, in eV, with no zero-point term. A binding energy, a top and a reaction energy count from the surface and the molecule apart, and are negative where they lie lower. A reaction's top is its highest saddle, or what stands in for one, and its products may lie higher still. Its barrier is that top above the whole molecule's bound state, as it's given. No barrier was searched between that state and the gas or a path's start, so the desorption barrier is taken as the binding's size. A reaction's values are those of the site where its path was followed, and its product may lie lower at another. A table of the fastest reaction's rates takes each method's own fastest at each temperature. But on a layer each reaction's way in from the gas was followed too, and gives the top where it's the harder step. A layer's loss counts from the intact layer, with any co-reactant apart. It's that of one of the better-held molecules, so a weaker one may go sooner, and the last ones later. A method that has no value for it is given r²SCAN+rVV10's in the fates. Those and the uptakes are a freshly dosed layer's, before any co-reactant. A star marks what is bound to the surface, and ·H a molecule or ligand that has taken up a hydrogen.", "rates": {"about": "Rates are by transition-state theory, from each named method's energies on r²SCAN+rVV10's structures, with a value for each temperature. The spread is the range of the methods' logarithms. rev-vdW-DF2 and optB88-vdW are close kin, so their agreement shows little. Gases are ideal, with their translation, rigid rotation, symmetry number and spin. Calculated vibrations are r²SCAN+rVV10's harmonic ones, of the whole molecule and of the surface's light atoms that it engages. A small imaginary one counts as real, and any under 50 cm⁻¹ is raised to that. Estimated vibrations come from a rule of ours, which turns a gas's rigid motions into soft vibrations and is fitted to calculated ones, so their prefactors are only typical ones. On 919 calculated states, most of them outside that fit, it misses the free energy's thermal part by 12% on average (about 13-fold in a rate at 280 °C), and by far more with bulky ligands, so it's shifted to match a like calculated state where there is one. For a bulky precursor that is bonded or reacting on an insulator's layer, that shift instead comes from fits of ours to how tightly its structure is held, made on about 4,000 calculated states. With each face left out in turn, they miss those states' thermal part by 5% on average (about threefold in a rate at 250 °C). They're less sure in the most crowded states, and at a top that is no saddle. On a conductor's layer the same fits are used, and are less sure, since they were made on insulators. They're corrected there by half of their mean miss on the clean face, for that precursor or else for others. Every site is taken to cover 0.2 nm², to match the calculated one, to ignore its neighbours and to trap each molecule that strikes it while it's empty. Desorption follows from that by detailed balance. “At once” marks a constant over kT/h, about 10¹³ s⁻¹, where this theory fails and no spread is given. A reaction's rate is how fast an unreacted site is converted for good, if that were its only reaction. A product can fall back until its by-product leaves, or until a further step uses it up, which is assumed to take a second. Only the time that a site spends unreacted is counted, so a rate can exceed that step's. A reaction with no barrier, whose product lies below the bound molecule, is taken straight from the gas, with no wait as that molecule, so its rate is an upper limit. A layer's group that leaves as a molecule counts as lost only once it's in the gas. An H atom that splits off an arriving molecule on a metal is assumed not to return. The rate includes the wait for a molecule, so it can't exceed the collisions, and methods that all reach that limit may still differ on the barrier. Tunnelling, other conformers and a weakly bound molecule's free gliding are left out, so the spread isn't the whole error. These are single steps on an ideal face, and not rates of growth.", "celsius": [150, 250, 350], "pressures_Pa": {"precursor": 10, "inhibitor": 100, "co-reactant": 100}}, "surfaces": {"Mo(110)": {"is": "bare Mo(110)", "work_function_eV": {"r²SCAN+rVV10": 4.74}}, "HfO₂": {"is": "amorphous HfO₂ with 6.7 OH per nm²", "note": "This is one patch of 1.2 nm² of one glass, whose sites differ from each other and from other patches'.", "slab's_band_edges_from_the_vacuum_eV": {"r²SCAN+rVV10": {"highest_filled": -5.69, "lowest_empty": -1.4}, "HSE06-D3(BJ)": {"highest_filled": -6.39, "lowest_empty": -1.07}}}}, "precursor_on_the_clean_surfaces": {"Mo(110)": {"whole_molecule": {"held_by": "3 bonds between its Hf and the face's Mo and 3 bonds between its N and the face's Mo", "shortest_distances_Å": {"its Hf to the face's Mo": 2.95, "its N to the face's Mo": 2.3}, "its_most_stretched_bond": "Hf–N, by 7%", "bader_charge_of_the_bound_molecule_e": -0.42, "binding_energy_eV": {"r²SCAN+rVV10": -3.72, "rev-vdW-DF2": -3.24, "optB88-vdW": -3.25, "spread": "0.48 eV (13%)"}, "vibrations": "calculated", "desorption": {"log10_rate_constant_per_second": {"r²SCAN+rVV10": [-20.9, -12.5, -6.8], "rev-vdW-DF2": [-15.3, -7.9, -3.0], "optB88-vdW": [-15.4, -8.0, -3.0], "spread": [5.6, 4.6, 3.8]}}}, "fastest_reaction_by_r²SCAN+rVV10_at_250_C": {"equation": "Hf(NMe₂)₄ → C₈H₂₃HfN₄* + H*, by C–H scission", "sort": "scission of one of its C–H bonds", "lengths_at_its_top_Å": {"C–H, parting": 1.51}, "bader_charge_of_the_gas's_atoms_at_its_end_e": -1.26, "reaction_energy_eV": {"r²SCAN+rVV10": -4.46, "rev-vdW-DF2": -3.91, "optB88-vdW": -3.82, "spread": "0.64 eV (14%)"}, "vibrations": "calculated"}, "other_reactions": [{"equation": "Hf(NMe₂)₄ → Hf(NMe₂)₃* + NMe₂*", "doubts": ["Some of these results are doubtful; see the notes after them."], "r²SCAN+rVV10": {"reaction_energy_eV": -3.84}, "notes_on_the_results": {"doubts": ["At 250 °C its product mostly falls back.", "One of its bonds parts where no saddle was located, so its saddle is that of another stage."]}}]}, "HfO₂": {"cell": "1.19 nm², 105 atoms before the gas, 1×1 k-points and 540 eV", "doubts": ["Some of these results are doubtful; see the notes after them."], "whole_molecule": {"held_by": "1 bond between its Hf and the face's O, 1 bond between its N and the face's Hf and 1 hydrogen bond between its N and the face's H", "shortest_distances_Å": {"its Hf to the face's O": 2.13, "its N to the face's Hf": 2.33, "its N to the face's H": 1.88}, "its_most_stretched_bond": "Hf–N, by 11%", "bader_charge_of_the_bound_molecule_e": 0.07, "binding_energy_eV": {"r²SCAN+rVV10": -2.19, "rev-vdW-DF2": -1.83, "optB88-vdW": -2.14, "HSE06-D3(BJ)": -2.18, "ωB97M-V": -2.24, "spread": "0.41 eV (19%)"}, "vibrations": "calculated", "desorption": {"log10_rate_constant_per_second": {"r²SCAN+rVV10": [-2.5, 2.2, 5.5], "rev-vdW-DF2": [1.7, 5.7, 8.3], "optB88-vdW": [-1.9, 2.7, 5.9], "HSE06-D3(BJ)": [-2.4, 2.3, 5.5], "ωB97M-V": [-3.2, 1.7, 5.0], "spread": [4.9, 4.0, 3.3]}}}, "fastest_reaction_by_r²SCAN+rVV10_at_250_C": {"equation": "O–H* + Hf(NMe₂)₄ → O–Hf(NMe₂)₃* + HNMe₂", "doubts": ["Some of these results are doubtful; see the notes after them."], "sort": "exchange of its NMe₂ with the face's O–H", "lengths_at_its_top_Å": {"O–H, parting": 1.1, "H–N, forming": 1.5, "Hf–O, forming": 2.56}, "desorption_barrier_of_the_by_product_eV": {"r²SCAN+rVV10": 1.08, "rev-vdW-DF2": 0.94, "optB88-vdW": 1.08, "HSE06-D3(BJ)": 0.92, "ωB97M-V": 1.17, "spread": "0.25 eV (23%)"}, "vibrations": "calculated and estimated", "notes_on_the_results": {"doubts": ["Another proposed path, which might be lower, came to nothing in DFT."]}}, "other_reactions": [{"equation": "Hf(NMe₂)₄ → HfC₈H₂₄N₄(H)*, with what it took from the face in brackets", "no_result": "DFT followed it, but its top, its product or its rate was unsound, so its values are left out. As calculated it wasn't clearly faster than those that are given, though it might be."}, {"equation": "Hf(NMe₂)₄ → Hf(NMe₂)₃* + NMe₂*", "no_result": "DFT followed it, but its top, its product or its rate was unsound, so its values are left out. As calculated it wasn't clearly faster than those that are given, though it might be."}], "notes_on_the_results": {"doubts": ["The face has rearranged under the bound molecule, in that 1 of its Hf–O bonds parted. The binding includes that, and no barrier to it was searched for."]}}}, "inhibitor_on_the_clean_surfaces": {"Mo(110)": {"doubts": ["Some of these results are doubtful; see the notes after them."], "whole_molecule": {"held_by": "2 bonds between its N and the face's Mo, 2 bonds between its Si and the face's Mo and 2 bonds between its C and the face's Mo", "shortest_distances_Å": {"its N to the face's Mo": 2.25, "its Si to the face's Mo": 2.76, "its C to the face's Mo": 2.63}, "its_most_stretched_bond": "Si–N, by 16%", "bader_charge_of_the_bound_molecule_e": -0.75, "binding_energy_eV": {"r²SCAN+rVV10": -1.84, "rev-vdW-DF2": -1.55, "optB88-vdW": -1.46, "spread": "0.38 eV (21%)"}, "vibrations": "calculated", "desorption": {"log10_prefactor_per_second_at_250_C": 21.4, "log10_rate_constant_per_second": {"r²SCAN+rVV10": [-0.8, 3.5, 6.3], "rev-vdW-DF2": [2.6, 6.2, 8.7], "optB88-vdW": [3.7, 7.1, 9.4], "spread": [4.5, 3.6, 3.1]}}}, "fastest_reaction_by_r²SCAN+rVV10_at_250_C": {"equation": "SiMe₂(NMe₂)₂ → C₆H₁₇N₂Si* + H*, by C–H scission", "doubts": ["Some of these results are doubtful; see the notes after them."], "sort": "scission of one of its C–H bonds", "lengths_at_its_top_Å": {"C–H, parting": 1.44}, "bader_charge_of_the_gas's_atoms_at_its_end_e": -1.15, "reaction_energy_eV": {"r²SCAN+rVV10": -2.79, "rev-vdW-DF2": -2.43, "optB88-vdW": -2.37, "spread": "0.42 eV (15%)"}, "vibrations": "calculated and estimated", "log10_prefactor_per_second_at_250_C": 13.2, "notes_on_the_results": {"doubts": ["Its reaction energy is that of a lower form of the product, to which no way was calculated."]}}, "other_reactions": [{"equation": "SiMe₂(NMe₂)₂ → SiMe₂(NMe₂)* + NMe₂*", "doubts": ["Some of these results are doubtful; see the notes after them."], "r²SCAN+rVV10": {"reaction_energy_eV": -2.49}, "notes_on_the_results": {"doubts": ["On its path the molecule comes near its periodic image, so the values include that contact."]}}], "notes_on_the_results": {"doubts": ["The bound molecule comes within 3.0 Å of its periodic image, so its energy includes that contact."]}}, "HfO₂": {"cell": "1.19 nm², 105 atoms before the gas, 1×1 k-points and 540 eV", "whole_molecule": {"held_by": "1 bond between its N and the face's Hf", "shortest_distances_Å": {"its N to the face's Hf": 2.64}, "its_most_stretched_bond": "Si–N, by 5%", "bader_charge_of_the_bound_molecule_e": 0.03, "binding_energy_eV": {"r²SCAN+rVV10": -1.23, "rev-vdW-DF2": -0.95, "optB88-vdW": -1.27, "HSE06-D3(BJ)": -1.35, "ωB97M-V": -1.39, "spread": "0.44 eV (36%)"}, "vibrations": "calculated", "desorption": {"log10_prefactor_per_second_at_250_C": 19.9, "log10_rate_constant_per_second": {"r²SCAN+rVV10": [6.8, 9.3, 11.0], "rev-vdW-DF2": [10.1, 12.0, "at once"], "optB88-vdW": [6.4, 9.0, 10.7], "HSE06-D3(BJ)": [5.3, 8.1, 10.0], "ωB97M-V": [5.0, 7.8, 9.7], "spread": [5.1, 4.2, null]}}}, "fastest_reaction_by_r²SCAN+rVV10_at_250_C": {"equation": "O–H* + SiMe₂(NMe₂)₂ → O–SiMe₂(NMe₂)* + HNMe₂", "sort": "exchange of its NMe₂ with the face's O–H", "lengths_at_its_top_Å": {"O–H, parting": 1.02, "H–N, forming": 1.61, "Si–O, forming": 2.42}, "reaction_energy_with_the_by_product_in_the_gas_eV": {"r²SCAN+rVV10": -1.39, "rev-vdW-DF2": -1.27, "optB88-vdW": -1.4, "HSE06-D3(BJ)": -1.47, "ωB97M-V": -1.35, "spread": "0.20 eV (14%)"}, "desorption_barrier_of_the_by_product_eV": {"r²SCAN+rVV10": 0.76, "rev-vdW-DF2": 0.74, "optB88-vdW": 0.87, "HSE06-D3(BJ)": 0.85, "ωB97M-V": 0.75, "spread": "0.13 eV (17%)"}, "vibrations": "calculated", "log10_prefactor_per_second_at_250_C": 11.0}, "other_reactions": [{"equation": "SiMe₂(NMe₂)₂ → SiMe₂(NMe₂)* + NMe₂*", "doubts": ["Some of these results are doubtful; see the notes after them."], "r²SCAN+rVV10": {"reaction_energy_eV": -0.83}, "notes_on_the_results": {"doubts": ["At 250 °C its product mostly falls back.", "Its reaction energy is that of a lower form of the product, to which no way was calculated."]}}]}}, "inhibitor_layers": {"Mo(110)": {"form": "a layer of SiC₆H₁₇N₂ from SiMe₂(NMe₂)₂, held by C–Mo and N–Mo bonds (SiMe₂(NMe₂)₂ → SiC₆H₁₇N₂* + ½ H₂)", "doubts": ["Some of these results are doubtful; see the notes after them."], "molecules_in_the_cell": 3, "molecules_per_nm2": 2.0, "height_Å": 5.6, "bonds_to_the_face": {"C–Mo": {"for_each_molecule": 2.3, "mean_Å": 2.39}, "N–Mo": {"for_each_molecule": 1.7, "mean_Å": 2.5}}, "share_of_the_face_hidden_from_above": 0.94, "widest_opening_from_above_Å": 1.3, "widest_opening_with_one_missing_Å": 5.2, "energy_of_adding_the_first_eV": {"r²SCAN+rVV10": -2.08, "rev-vdW-DF2": -1.85, "optB88-vdW": -1.8, "spread": "0.28 eV (13%)"}, "loss_by_heat": {"equation": "C₆H₁₇N₂Si* → CH₂* + C₅H₁₅N₂Si*", "doubts": ["Only the scission of one of each molecule's Si–C bonds was searched. Its other bonds may part far sooner.", "Some of these results are doubtful; see the notes after them."], "reaction_energy_eV": {"r²SCAN+rVV10": -0.36, "rev-vdW-DF2": -0.3, "optB88-vdW": -0.18, "spread": "0.18 eV (50%)"}, "vibrations": "calculated and estimated", "log10_rate_of_crossing_its_top_per_molecule_per_second": {"r²SCAN+rVV10": [10.2, 10.7, 11.1], "rev-vdW-DF2": [10.7, 11.1, 11.4], "optB88-vdW": [9.7, 10.3, 10.7], "spread": [1.0, 0.8, 0.7]}, "notes_on_the_results": {"doubts": ["By r²SCAN+rVV10 at 250 °C its product mostly falls back, so its rate of crossing is an upper limit on its decomposing by this path.", "In C₆H₁₇N₂Si* → CH₂* + C₅H₁₅N₂Si* nothing was followed to the gas. Its products lie where the path ended, which may be far above their lowest places. So the molecule may decompose nearly as fast as it crosses that top."]}}, "loss_by_H₂O": {"equation": "C₆H₁₇N₂Si* + H₂O → SiMe₂(NMe₂)₂ + OH*", "doubts": ["Some of these results are doubtful; see the notes after them."], "reaction_energy_with_the_by_product_in_the_gas_eV": {"r²SCAN+rVV10": 0.06, "rev-vdW-DF2": 0.0, "optB88-vdW": 0.03, "spread": "0.06 eV"}, "vibrations": "calculated", "log10_rate_per_molecule_per_second": {"r²SCAN+rVV10": [-0.9, -0.4, -0.1], "rev-vdW-DF2": [-2.2, -1.5, -1.0], "optB88-vdW": [-1.5, -0.9, -0.5], "spread": [1.3, 1.1, 0.9]}, "notes_on_the_results": {"doubts": ["This is of H₂O's binding. The face has rearranged under the bound molecule, in that 1 of its Mo–N bonds parted. The binding includes that, and no barrier to it was searched for.", "The layer is crowded, in that its weakest molecule gains 1.3 eV less than a lone one in r²SCAN+rVV10. Any one molecule's loss can relieve that, so a fast loss may only thin the layer."]}}, "notes_on_the_results": {"doubts": ["The program warned of the cell with 4 molecules (density in vacuum)."]}}, "HfO₂": {"form": "a layer of SiC₄H₁₂N from SiMe₂(NMe₂)₂, held by Si–O bonds, in place of some of the face's H (SiMe₂(NMe₂)₂ + H* → SiC₄H₁₂N* + C₂H₇N)", "molecules_in_the_cell": 2, "molecules_per_nm2": 1.7, "height_Å": 3.8, "bonds_to_the_face": {"Si–O": {"for_each_molecule": 1.0, "mean_Å": 1.63}}, "hydrogen_bonds": {"the face's O–H to its N": {"for_each_molecule": 1.0, "mean_Å": 1.73}}, "share_of_the_face_hidden_from_above": 0.65, "widest_opening_from_above_Å": 3.9, "widest_opening_with_one_missing_Å": 8.4, "face's_protons_left_in_the_cell": {"O–H": 6}, "energy_of_adding_the_first_eV": {"r²SCAN+rVV10": -1.39, "rev-vdW-DF2": -1.26, "optB88-vdW": -1.4, "HSE06-D3(BJ)": -1.47, "ωB97M-V": -1.35, "spread": "0.21 eV (15%)"}, "loss_by_heat": {"equation": "C₄H₁₂NOSi* + H* → C₄H₁₃NOSi", "note": "In r²SCAN+rVV10 its top is crossed far faster than this, and the rate is set by the escape of what leaves.", "reaction_energy_with_the_by_product_adsorbed_eV": {"r²SCAN+rVV10": 0.96, "rev-vdW-DF2": 1.02, "optB88-vdW": 0.99, "HSE06-D3(BJ)": 0.99, "ωB97M-V": 0.86, "spread": "0.16 eV (17%)"}, "reaction_energy_with_the_by_product_in_the_gas_eV": {"r²SCAN+rVV10": 2.64, "rev-vdW-DF2": 2.44, "optB88-vdW": 2.71, "HSE06-D3(BJ)": 2.67, "ωB97M-V": 2.68, "spread": "0.27 eV (10%)"}, "vibrations": "calculated", "log10_rate_per_molecule_per_second": {"r²SCAN+rVV10": [-11.4, -5.6, -1.7], "rev-vdW-DF2": [-9.0, -3.6, 0.0], "optB88-vdW": [-12.2, -6.2, -2.2], "HSE06-D3(BJ)": [-11.7, -5.9, -1.9], "ωB97M-V": [-11.9, -6.0, -2.0], "spread": [3.2, 2.6, 2.2]}}, "loss_by_H₂O": {"equation": "C₄H₁₂NOSi* + H₂O → C₄H₁₃NOSi + OH*", "note": "In r²SCAN+rVV10 its top is crossed far faster than this, and the rate is set by the escape of what leaves.", "reaction_energy_with_the_by_product_adsorbed_eV": {"r²SCAN+rVV10": -0.1, "rev-vdW-DF2": -0.01, "optB88-vdW": -0.12, "HSE06-D3(BJ)": -0.01, "ωB97M-V": -0.11, "spread": "0.11 eV (110%)"}, "reaction_energy_with_the_by_product_in_the_gas_eV": {"r²SCAN+rVV10": 0.99, "rev-vdW-DF2": 0.94, "optB88-vdW": 1.13, "HSE06-D3(BJ)": 1.14, "ωB97M-V": 1.01, "spread": "0.20 eV (20%)"}, "vibrations": "calculated", "log10_rate_per_molecule_per_second": {"r²SCAN+rVV10": [-3.0, -0.9, 0.6], "rev-vdW-DF2": [-2.5, -0.4, 0.9], "optB88-vdW": [-4.8, -2.3, -0.6], "HSE06-D3(BJ)": [-4.9, -2.4, -0.7], "ωB97M-V": [-3.3, -1.1, 0.4], "spread": [2.4, 2.0, 1.6]}}}}, "precursor_on_a_full_layer": {"Mo(110)": {"note": "These take the layer as given, though r²SCAN+rVV10 doesn't show it to stay at 150 or 250 or 350 °C.", "cell": "1.54 nm², with 166 atoms in the slab and its layer, 2×2 k-points and a cutoff of 510 eV", "whole_molecule": {"held_by": "no bond or hydrogen bond, going by distances", "shortest_distances_Å": {"its Hf to an inhibitor's H": 3.17}, "height_of_its_Hf_above_the_undisturbed_layer's_highest_heavy_atom_Å": 2.5, "bader_charge_of_the_bound_molecule_e": 0.01, "binding_energy_eV": {"r²SCAN+rVV10": -0.68, "rev-vdW-DF2": -0.56, "optB88-vdW": -0.86, "spread": "0.30 eV (44%)"}, "vibrations": "estimated", "desorption": {"log10_rate_constant_per_second": {"r²SCAN+rVV10": [12.3, "at once", "at once"], "rev-vdW-DF2": ["at once", "at once", "at once"], "optB88-vdW": [10.2, 11.9, 13.1]}}}, "fastest_reaction_by_r²SCAN+rVV10_at_250_C": {"equation": "Hf(NMe₂)₄ → C₈H₂₃HfN₄* + H*, by C–H scission", "doubts": ["Some of these results are doubtful; see the notes after them."], "sort": "scission of one of its C–H bonds", "lengths_at_its_top_Å": {"C–H, parting": 1.86}, "vibrations": "estimated", "log10_prefactor_per_second_at_250_C": 11.3, "notes_on_the_results": {"doubts": ["By r²SCAN+rVV10 at 250 °C its H could return within a second, so its rate holds only if that H is carried off.", "Its saddle wasn't followed down to the reactants and the products.", "Its product has a HfC₈H₂₃N₄ with no bond to the face or the layer. Whether that would stay wasn't calculated.", "The search moved inhibitors by up to 1.8 Å across the face, and the energies include that. No barrier to those moves was calculated, so the layer may block more than this shows."]}}}, "HfO₂": {"cell": "1.19 nm², with 139 atoms in the slab and its layer, 1×1 k-points and a cutoff of 540 eV", "not_searched": ["The clean face's reaction Hf(NMe₂)₄ → Hf(NMe₂)₃* + NMe₂* wasn't searched here."], "whole_molecule": {"held_by": "no bond or hydrogen bond, going by distances", "shortest_distances_Å": {"its Hf to an inhibitor's H": 3.09}, "height_of_its_Hf_above_the_undisturbed_layer's_highest_heavy_atom_Å": 0.4, "bader_charge_of_the_bound_molecule_e": 0.01, "binding_energy_eV": {"r²SCAN+rVV10": -0.91, "rev-vdW-DF2": -0.74, "optB88-vdW": -1.16, "HSE06-D3(BJ)": -1.03, "ωB97M-V": -1.04, "spread": "0.42 eV (46%)"}, "vibrations": "estimated", "desorption": {"log10_prefactor_per_second_at_250_C": 19.1, "log10_rate_constant_per_second": {"r²SCAN+rVV10": [9.6, 11.4, 12.7], "rev-vdW-DF2": [11.6, 13.0, "at once"], "optB88-vdW": [6.6, 9.0, 10.6], "HSE06-D3(BJ)": [8.2, 10.3, 11.7], "ωB97M-V": [8.0, 10.1, 11.6], "spread": [5.0, 4.0, null]}}}, "other_reactions": [{"equation": "Hf(NMe₂)₄ → HfC₈H₂₄N₄(H)*, with what it took from the face in brackets", "doubts": ["Some of these results are doubtful; see the notes after them."], "notes_on_the_results": {"doubts": ["At 250 °C its product mostly falls back.", "Its product has a HfC₈H₂₅N₄ with no bond to the face or the layer. Whether that would stay wasn't calculated."]}}, {"equation": "O–[C₄H₁₂NSi]* + Hf(NMe₂)₄ → O–Hf(NMe₂)₃* + [C₄H₁₂NSi]NMe₂, where the inhibitor's group is in square brackets", "doubts": ["Some of these results are doubtful; see the notes after them."], "r²SCAN+rVV10": {"reaction_energy_with_the_by_product_in_the_gas_eV": -0.34}, "notes_on_the_results": {"doubts": ["Its saddle wasn't followed down to the reactants and the products.", "Other bonds changed too, or an inhibitor was pushed up, and the energies include that."]}}]}}, "precursor_on_a_layer_with_one_molecule_missing": {"Mo(110)": {"note": "These take the layer as given, though r²SCAN+rVV10 doesn't show it to stay at 150 or 250 or 350 °C.", "cell": "1.54 nm², with 140 atoms in the slab and its layer, 2×2 k-points and a cutoff of 510 eV", "doubts": ["Some of these results are doubtful; see the notes after them."], "not_searched": ["No further reaction was searched, since in the learned potential the precursor reacts freely with the face itself."], "whole_molecule": {"held_by": "bonding of its N to the face's Mo and bonding of its Hf to the face's Mo", "shortest_distances_Å": {"its N to the face's Mo": 2.28, "its Hf to the face's Mo": 3.09}, "height_of_its_Hf_above_the_undisturbed_layer's_highest_heavy_atom_Å": -1.8, "bader_charge_of_the_bound_molecule_e": -0.36, "binding_energy_eV": {"r²SCAN+rVV10": -1.43, "rev-vdW-DF2": -1.05, "optB88-vdW": -1.3, "spread": "0.38 eV (27%)"}, "vibrations": "estimated", "desorption": {"log10_prefactor_per_second_at_250_C": 25.1, "log10_rate_constant_per_second": {"r²SCAN+rVV10": [8.3, 11.5, "at once"], "rev-vdW-DF2": [12.9, "at once", "at once"], "optB88-vdW": [9.9, 12.8, "at once"], "spread": [4.6, null, null]}}}, "fastest_reaction_by_r²SCAN+rVV10_at_250_C": {"equation": "Hf(NMe₂)₄ → C₈H₂₃HfN₄* + H*, by C–H scission", "doubts": ["Some of these results are doubtful; see the notes after them."], "sort": "scission of one of its C–H bonds", "lengths_at_its_top_Å": {"C–H, parting": 1.5}, "reaction_energy_eV": {"r²SCAN+rVV10": -2.08, "rev-vdW-DF2": -1.6, "optB88-vdW": -1.7, "spread": "0.48 eV (23%)"}, "vibrations": "estimated", "log10_prefactor_per_second_at_250_C": 13.2, "notes_on_the_results": {"doubts": ["By r²SCAN+rVV10 at 250 °C its H could return within a second, so its rate holds only if that H is carried off.", "Its saddle wasn't followed down to the reactants and the products.", "The search moved inhibitors by up to 2.7 Å across the face, and the energies include that. No barrier to those moves was calculated, so the layer may block more than this shows."]}}, "notes_on_the_results": {"doubts": ["The search moved inhibitors by up to 2.1 Å across the face, and the energies include that. No barrier to those moves was calculated, so the layer may block more than this shows."]}}, "HfO₂": {"cell": "1.19 nm², with 122 atoms in the slab and its layer, 1×1 k-points and a cutoff of 540 eV", "not_searched": ["The clean face's reaction Hf(NMe₂)₄ → Hf(NMe₂)₃* + NMe₂* wasn't searched here."], "whole_molecule": {"held_by": "hydrogen bonding of its N to the face's H", "shortest_distances_Å": {"its N to the face's H": 1.82}, "height_of_its_Hf_above_the_undisturbed_layer's_highest_heavy_atom_Å": -1.7, "bader_charge_of_the_bound_molecule_e": 0.08, "binding_energy_eV": {"r²SCAN+rVV10": -1.45, "rev-vdW-DF2": -1.22, "optB88-vdW": -1.71, "HSE06-D3(BJ)": -1.71, "ωB97M-V": -1.49, "spread": "0.49 eV (34%)"}, "vibrations": "estimated", "desorption": {"log10_prefactor_per_second_at_250_C": 19.1, "log10_rate_constant_per_second": {"r²SCAN+rVV10": [3.1, 6.2, 8.2], "rev-vdW-DF2": [5.9, 8.4, 10.1], "optB88-vdW": [0.1, 3.7, 6.2], "HSE06-D3(BJ)": [0.0, 3.7, 6.1], "ωB97M-V": [2.7, 5.8, 7.9], "spread": [5.9, 4.7, 4.0]}}}, "fastest_reaction_by_r²SCAN+rVV10_at_250_C": {"equation": "O–H* + Hf(NMe₂)₄ → O–Hf(NMe₂)₃* + HNMe₂", "doubts": ["Some of these results are doubtful; see the notes after them."], "sort": "exchange of its NMe₂ with the face's O–H", "lengths_at_its_top_Å": {"O–H, parting": 1.16, "H–N, forming": 1.38, "Hf–O, forming": 2.03}, "reaction_energy_with_the_by_product_in_the_gas_eV": {"r²SCAN+rVV10": -1.95, "rev-vdW-DF2": -1.66, "optB88-vdW": -2.05, "HSE06-D3(BJ)": -2.17, "ωB97M-V": -2.04, "spread": "0.51 eV (26%)"}, "vibrations": "estimated", "log10_prefactor_per_second_at_250_C": 8.1, "notes_on_the_results": {"doubts": ["Other bonds changed too, or an inhibitor was pushed up, and the energies include that."]}}, "other_reactions": [{"equation": "Hf(NMe₂)₄ → HfC₈H₂₄N₄(H)*, with what it took from the face in brackets, where the product has changes beyond this equation (1 more N–H bond formed with the surface's H)", "doubts": ["Some of these results are doubtful; see the notes after them."], "r²SCAN+rVV10": {"reaction_energy_eV": -3.18}, "notes_on_the_results": {"doubts": ["Other bonds changed too, or an inhibitor was pushed up, and the energies include that."]}}, {"doubts": ["Its top is a structure with a sum of its reacting bonds' lengths held where, in DFT's own scan along that, the force on its spring changed sign.", "Some of these results are doubtful; see the notes after them."], "r²SCAN+rVV10": {"reaction_energy_with_the_by_product_in_the_gas_eV": -0.28}, "notes_on_the_results": {"doubts": ["Its top is a constrained structure, and no saddle.", "Other bonds changed too, or an inhibitor was pushed up, and the energies include that."]}}, {"equation": "Hf(NMe₂)₄ → its products* (H–N formed)", "doubts": ["Some of these results are doubtful; see the notes after them."], "r²SCAN+rVV10": {"reaction_energy_eV": -2.06}, "notes_on_the_results": {"doubts": ["No barrier was found.", "At 250 °C its product mostly falls back.", "That nothing hinders its way from the gas is the learned potential's finding alone.", "Other bonds changed too, or an inhibitor was pushed up, and the energies include that."]}}]}}, "comparison": {"about": "These are calculated steps on ideal slabs, and no forecast of whether or where a film grows, even where the methods agree. A rule that we built on such steps called 22 of 50 published cases of selective deposition rightly (44%), where always saying “no selectivity” gets 25. What follows comes from the same states as the rates above. The precursor's uptake is how often an empty site gains it for at least a second. Where the bound molecule stays that long, every collision is assumed to count, less any that a calculated saddle before that state turns back. Otherwise it's the collisions times the chance of its likeliest reaction that leaves its central atom there. It has a range where a product can fall back or carry that atom off, or where the whole molecule, if it ignored its neighbours, would fill most sites but leaves within a second, as the further step that uses that state up takes a second or no time. Where r²SCAN+rVV10 has a by-product leave within that second, its calculated exit is the further step, and gives no range. By our own criterion the inhibitor stays where a lone molecule takes the layer's form within 100 s at 100 Pa, and then can't return to the gas within a second. A form that loses an H to a metal, or an acidic one to a bare metallic nitride's N or a metal's adsorbed O (whose hop to the metal is assumed), stays instead unless it's over 0.2 eV uphill in free energy, with that H adsorbed or gone as H₂ at 0.1 Pa, and always where we lack the H's energy. The layer is then taken to be complete, unless heat removes one of its molecules, or takes one over the top of a scission on a metal (other than a β hydrogen's), within a second, which may only thin it, and the precursor then has no rate. Nor has it where a form that wouldn't last crosses such a top, or loses one of two fragments other than H, sooner than it returns to the gas. Otherwise, where no form stays the surface is taken to be clean, though a few molecules may still break there, and where only another form does, whose layer wasn't calculated, the precursor has no rate. A layer is full by our own cut-off on what a further molecule gains, and a missing molecule's site is as it was before the inhibitor came. Further bonds, cross-links and reactions of a molecule's leftover ligands are left out, and only a few sorts of loss were searched. A form that has given off a by-product is assumed not to return, though on a hydroxylated oxide it might, by taking a neighbouring OH's proton.", "the_inhibitor's_fate": {"Mo(110)": {"note": "These leave out a possible way of decomposing, which wasn't searched.", "r²SCAN+rVV10": ["thins or decomposes", "thins or decomposes", "thins or decomposes"], "rev-vdW-DF2": ["thins or decomposes", "thins or decomposes", "thins or decomposes"], "optB88-vdW": ["thins or decomposes", "thins or decomposes", "thins or decomposes"]}, "HfO₂": {"r²SCAN+rVV10": ["stays", "stays", "stays"], "rev-vdW-DF2": ["stays", "stays", "stays"], "optB88-vdW": ["stays", "stays", "stays"], "HSE06-D3(BJ)": ["stays", "stays", "stays"], "ωB97M-V": ["stays", "stays", "stays"]}}, "log10_of_the_precursor's_uptake_on_Mo(110)_over_that_on_HfO₂": {"without the inhibitor": {"r²SCAN+rVV10": [0.0, 0.0, 0.0], "rev-vdW-DF2": [0.0, 0.0, 0.2], "optB88-vdW": [0.0, 0.0, 0.0], "spread": [0.0, 0.0, 0.2]}}, "at_250_C": {"the inhibitor": "By r²SCAN+rVV10, on Mo(110) the inhibitor thins or decomposes, and on HfO₂ it stays. On Mo(110) heat breaks up a better-held molecule of the layer in very roughly 10^-11 s (C₆H₁₇N₂Si* → CH₂* + C₅H₁₅N₂Si*, -0.4 eV), though its fragments may rejoin. What that leaves can differ from the calculated gap. On Mo(110) H₂O removes a better-held molecule of the layer in about 10^0 s (C₆H₁₇N₂Si* + H₂O → SiMe₂(NMe₂)₂ + OH*, +0.1 eV), which may only thin it, as it's crowded. What that leaves can differ from the calculated gap. On HfO₂ H₂O removes a better-held molecule of the layer in about 10^1 s (C₄H₁₂NOSi* + H₂O → C₄H₁₃NOSi + OH*, +1.0 eV). What that leaves can differ from the calculated gap. On HfO₂ one more molecule would still lower the free energy, by about 0.7 eV, so a real layer may be denser, and may block better. On HfO₂ each of its molecules keeps a reactive group on its Si, whose further reactions are left out. The film's own surface is like HfO₂, so in this model further doses of the inhibitor would fare on the film as they do there.", "without the inhibitor": "By r²SCAN+rVV10, on Mo(110) the precursor binds by 3.7 eV and stays, and is assumed to be taken up at every collision, which is an upper limit, as any barrier on its way in is left out. On HfO₂ the precursor is taken up by reacting (O–H* + Hf(NMe₂)₄ → O–Hf(NMe₂)₃* + HNMe₂), at about 10^4 s⁻¹. Its calculated uptake is within tenfold on the two by all 3 methods. It's over 1 s⁻¹ on both by all 3 methods."}}, "run_times": {"about": "Measured hours of all the calculations that this pair draws on, most of which other records share. A card is a GPU.", "programs": ["dft", "dft", "PET-MAD-S 1.6.0", "simple-dftd3 1.7"], "r²SCAN+rVV10": {"core_hours": 1603.46}, "rev-vdW-DF2": {"core_hours": 131.95}, "optB88-vdW": {"core_hours": 131.26}, "HSE06-D3(BJ)": {"core_hours": 99.77, "card_hours": 0.29}, "ωB97M-V": {"core_hours": 176.34, "card_hours": 0.7}, "searches, and other runs": {"core_hours": 689.23, "card_hours": 0.34}}}